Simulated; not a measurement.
{"formula": "C14H12O8S4", "space_group": "P-1", "property": "spin–orbit splittings at the band edges", "method": {"name": "r²SCAN with spin–orbit coupling", "program": "dft", "known_error": "In our tests on 11 semiconductors with no atom heavier than tellurium, r²SCAN's split-off energies were typically 5% under the measured ones (in Carrier and Wei, arXiv:cond-mat/0403409), while its gaps are usually too narrow, and its spin splittings have had only one test against measurement (Sakano et al., arXiv:1205.3005)."}, "notes": ["The bands, and so the gap, were made self-consistent with spin–orbit coupling, with no atom moved.", "The crystal has an inversion, which with time reversal keeps every level twofold, so no band's spins are split.", "Coordinates of k are in the reciprocal axes of the conventional cell."], "caution": "The crystal's structure or ground state is in some doubt; see the notes after the results.", "values": {"r²SCAN_gap_without_the_coupling_eV": 0.9, "r²SCAN_gap_with_the_coupling_eV": 0.9, "valence_top_at": "zone-boundary point k = (0.5, 0, 0)", "conduction_bottom_at": "zone-boundary point k = (0.5, 0, −0.5)", "valence_spin_splitting_meV": 0, "valence_spin_splitting_coefficient_α_eV_Å": 0, "conduction_spin_splitting_meV": 0, "conduction_spin_splitting_coefficient_α_eV_Å": 0}, "structure": {"cell": {"a": 6.841, "b": 7.686, "c": 8.342, "alpha": 103.81, "beta": 98.08, "gamma": 99.48}, "sites": [["C", "2i", 0.0677, 0.2902, 0.0415], ["C", "2i", 0.11, 0.2824, 0.3464], ["C", "2i", 0.138, 0.8253, 0.0186], ["C", "2i", 0.1634, 0.7526, 0.5157], ["C", "2i", 0.1789, 0.3253, 0.1975], ["C", "2i", 0.4238, 0.905, 0.2358], ["C", "2i", 0.4215, 0.4543, 0.0245], ["H", "2i", 0.0784, 0.672, 0.3929], ["H", "2i", 0.1629, 0.8974, 0.5295], ["H", "2i", 0.3166, 0.7295, 0.5332], ["H", "2i", 0.4028, 0.0372, 0.3065], ["H", "2i", 0.4924, 0.8336, 0.3194], ["H", "2i", 0.4859, 0.0773, 0.8588], ["O", "2i", 0.0763, 0.693, 0.6459], ["O", "2i", 0.2106, 0.941, 0.956], ["O", "2i", 0.2172, 0.2364, 0.4513], ["O", "2i", 0.2274, 0.7905, 0.1575], ["S", "2i", 0.1885, 0.3562, 0.8894], ["S", "2i", 0.4331, 0.4258, 0.2284]], "relaxed_in": "r²SCAN+rVV10", "starting_structure": "a measured one from the Crystallography Open Database"}, "ground_state": {"method": "r²SCAN+rVV10", "program": "dft", "energy_above_hull_meV_per_atom": 278, "magnetic_order": "none"}, "notes_on_the_results": {"notes": ["Without the coupling, neither edge is a threefold level that lies clear of the other bands, so no split-off energy is given.", "The remaining notes are on the crystal's structure and ground state.", "Its volume ends 5% smaller than in the measured structure from which it began. The calculation leaves out thermal and zero-point expansion.", "In our tests on crystals of molecules, so narrow a gap in r²SCAN+rVV10 was typically 25 to 40% narrower than HSE06's, which may itself be too narrow."]}, "run_times": {"this_property": ["r²SCAN single point, 2 runs (38 atoms): 8 s (36 k-points) and 16 s (120 k-points) on 16 vCPUs.", "r²SCAN single point with band energies, 3 runs (38 atoms, 60 k-points): from 12 s (bands at 30 k-points) to 19 s (bands at 191 k-points) on 16 vCPUs (AMD EPYC), summing to 45 s.", "r²SCAN+SOC single point with band energies (38 atoms, 48 k-points, with a search for the band edges over many further k-points): 28 s on 16 vCPUs (AMD EPYC).", "Together these used 26 vCPU-minutes."]}}